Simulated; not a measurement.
{"formula": "Na2In2GeSe6", "space_group": "Cc", "property": "an insulator's quasiparticle gap, as photoemission measures it", "method": {"name": "G₀W₀, starting from the crystal as relaxed in r²SCAN+rVV10", "program": "dft", "settings": {"start": "r²SCAN"}, "as_run": ["G₀W₀ from r²SCAN, by the DFT code, on the structure that r²SCAN+rVV10 relaxed in the DFT code, with the screening's full dependence on frequency and without spin–orbit coupling or phonons."], "by_quantity": ["band gap, least direct gap: G₀W₀ from r²SCAN"], "in_general": "One step of many-body perturbation theory corrects a starting functional's band edges for screened exchange and correlation. Excitons, phonons and spin–orbit coupling, which usually lower absorption edges, are left out. Started from r²SCAN it averaged 0.1 eV above 24 simple solids' measured gaps, and started from HSE06 0.3, scattering by 0.2. From r²SCAN, shallow filled d levels left gaps too narrow, by 1.4 eV in CuCl and 0.5 in ZnO, probably partly because our basis is incomplete. The DFT code calculates the quasiparticle levels. Our own scripts extrapolate them in plane waves and k-points, interpolate the corrections onto the crystal's denser bands, and for heavy atoms may estimate spin–orbit coupling from its effect in r²SCAN."}, "notes": ["G₀W₀ from r²SCAN, by the DFT code, on the structure that r²SCAN+rVV10 relaxed in the DFT code, with the screening's full dependence on frequency and without spin–orbit coupling or phonons."], "structure": {"cell": {"a": 12.725, "b": 8.096, "c": 12.822, "beta": 108.9}, "sites": [["Na", "4a", 0, 0.0763, 0], ["Na", "4a", 0.2184, 0.3052, 0.67], ["In", "4a", 0.0364, 0.4209, 0.3135], ["In", "4a", 0.3513, 0.0644, 0.0087], ["Ge", "4a", 0.2903, 0.226, 0.2551], ["Se", "4a", 0.0185, 0.2758, 0.4854], ["Se", "4a", 0.2103, 0.0038, 0.8112], ["Se", "4a", 0.213, 0.2578, 0.0636], ["Se", "4a", 0.25, 0.4603, 0.3461], ["Se", "4a", 0.4143, 0.2005, 0.6268], ["Se", "4a", 0.4847, 0.235, 0.2999]], "relaxed_in": "r²SCAN+rVV10", "starting_structure": "a measured one from the Crystallography Open Database"}, "values": {"band_gap_by_G₀W₀_from_r²SCAN_in_eV": 3.0, "least_direct_gap_by_G₀W₀_from_r²SCAN_in_eV": 3.0, "excess_of_the_least_direct_gap_over_the_band_gap_by_G₀W₀_from_r²SCAN_in_eV": 0}, "notes_on_the_results": {"notes": ["Band gap by G₀W₀: 3.00 eV, direct, at Γ. Other k-points, in another valley or along a flat band, lie so near an edge in energy that whether the gap is direct is too close to tell. Taken at face value, the valence band is 0.01 eV lower at a point near k = (0, 0.33, 0) than at Γ. Here k is in the reciprocal axes of the conventional cell.", "In r²SCAN without rVV10, G₀W₀'s two edge states lie 1.85 eV apart. With bare exact exchange in place of r²SCAN's exchange and correlation they would lie 8.0 eV apart, so screening takes back 5.0 eV. The quasiparticles' weights Z are 0.76 at the top and 0.79 at the bottom.", "Convergence: 9 k-points, with the screening and the empty bands cut off at 100 eV, give an unconverged 2.92 eV. Extrapolating the mesh, from 4 and 9 points, changes that by +0.04 eV. Extrapolating the basis, by runs with harder PAW files and cutoffs of up to 260 eV on a coarser mesh, and by a remainder that is fitted to higher cutoffs in small cells, changes it by +0.04 eV. The numerical error is about ±0.06 eV, mostly from the basis.", "Spin–orbit coupling narrows r²SCAN's gap by 0.06 eV, and with its effect on each edge G₀W₀ would give about 2.94 eV."], "on_the_method": {"caveats": ["The numerical error is about ±0.06 eV, mostly from the basis."], "uncertainty_of_the_calculation": {"band gap": "0.06 eV"}}}, "run_times": {"this_calculation": ["G₀W₀@r²SCAN quasiparticle energies with their ground state, 3 runs (22 atoms): from 44 s (4 k-points, 1,573 bands, 100 eV screening cutoff) to 1.7 min (9 k-points, 1,573 bands, 100 eV screening cutoff) on 16 vCPUs (AMD EPYC), summing to 3.3 min.", "G₀W₀@r²SCAN quasiparticle energies with their ground state, 2 runs (22 atoms, 1 k-point): 43 s (1,573 bands, 100 eV screening cutoff) and 83 s (1,696 bands, 105 eV screening cutoff) on 4 vCPUs (AMD EPYC).", "G₀W₀@r²SCAN quasiparticle energies with their ground state (22 atoms, 1 k-point, 6,118 bands, 260 eV screening cutoff): 78 s on 60 vCPUs (AMD EPYC).", "r²SCAN+rVV10 single point with band energies (22 atoms, 18 k-points, bands at 3 k-points): 31 s on 16 vCPUs (Intel Xeon).", "r²SCAN+rVV10 single point with band energies (22 atoms, 18 k-points, bands at 2 k-points): 20 s on 4 vCPUs (AMD EPYC).", "r²SCAN single point (22 atoms, 18 k-points): 24 s on 4 vCPUs (AMD EPYC).", "r²SCAN single point (22 atoms, 64 k-points): 25 s on 16 vCPUs (AMD EPYC).", "r²SCAN single point with band energies, 2 runs (22 atoms, 18 k-points): 25 s (bands at 50 k-points) and 25 s (bands at 14 k-points) on 16 vCPUs (AMD EPYC).", "r²SCAN single point with band energies (22 atoms, 18 k-points, bands at 2 k-points): 21 s on 4 vCPUs (AMD EPYC).", "r²SCAN+SOC single point with band energies (22 atoms, 18 k-points, with a search for the band edges over many further k-points): 2.4 min on 16 vCPUs (Intel Xeon).", "Together these used 3.5 vCPU-hours."]}}